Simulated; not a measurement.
{"reaction": "Zr(MeCp)2Me(OMe) → Zr(MeCp)2HMe + HCHO", "what": "β-Hydride elimination from OMe in methoxo(methyl)bis(methylcyclopentadienyl)zirconium, in the gas", "ligands": {"MeCp": "methylcyclopentadienyl", "Me": "methyl", "OMe": "methoxo"}, "about": "Each species is calculated as one uncharged molecule in vacuum, in its lowest form found, whatever its form in a real solid, liquid or vapour. Molecules are chosen to fill series, and some have never been made.", "method": {"program": "The DFT code, in Gaussian basis sets, with all electrons and scalar relativity (X2C).", "structures": "Shapes, conformers and spins were searched with the learned potential OrbMol-v2. The lowest few of each spin were then relaxed in PBE0-D3(BJ), which also gave the harmonic vibrations. That used x2c-TZVPPall on C and H, and the energies' basis on other atoms.", "energies": "Single points on those structures, each with a search for lower electronic states, in x2c-TZVPPall (quadruple zeta from K on) with added diffuse functions, and with no counterpoise correction. Open shells are unrestricted, and so is a singlet where that lowers it. Each species has the spin that is lowest in ωB97M-V, which is the main method. ωB97M(2) is a double hybrid.", "CCSD(T)": "On restricted Hartree–Fock orbitals, in x2c-TZVPPall, plus MP2's change on going to x2c-QZVPPall with added diffuse functions. Hf to Hg instead have cc-pwCVTZ-PP and cc-pwCVQZ-PP, with core potentials. The valence is correlated, with any shells just under it, and the rest is frozen. It isn't extrapolated to a complete basis.", "thermal_terms": "An ideal gas at 1 bar, of rigid rotors with PBE0-D3(BJ)'s unscaled harmonic vibrations. The entropy of modes under about 100 cm⁻¹ is damped by Grimme's formula. Only one conformer counts, so entropies and free energies of floppy molecules are rough. All the methods share these terms, and the spin–orbit shift.", "charges_and_bond_orders": "Intrinsic charges and spin populations come from the DFT code's own form of intrinsic atomic orbitals, and bond orders are Wiberg–Mayer indices in similar orbitals.", "spin_orbit_coupling": "Its shift is that of self-consistent two-component PBE0, in a triple-zeta basis with spin–orbit core potentials on heavy atoms. A light degenerate radical has its first-order lowering instead, and a free F, Cl or Br atom has its hydride's shift plus that lowering (an atom's from the DFT code's built-in PBE atom)."}, "check_against_measurements": "This kind of step is unchecked, as the check had no such case. On 16 measured enthalpies of reductive elimination (of H2, CH4, SiH4 or a halogen, mostly from groups 13 and 14), ωB97M-V is off by a mean of 11 kJ/mol (3.7%), and passes the marks that were set beforehand.", "check_of_the_search": "Of 139 random reactions that were searched again, with 2.5 times the effort and other random starts, 0 of 263 species and 2 of 32 saddles came out over 4 kJ/mol lower. The largest fall in a barrier was 41 kJ/mol (13%). The reaction enthalpies moved by a mean of 0.1 kJ/mol (0.04%). That leaves out 1 whose repeat hadn't ended.", "products_less_reactants": {"enthalpy_at_298_K_kJ_per_mol": {"ωB97M-V": 234.0, "PBE0-D3(BJ)": 240.3, "r²SCAN-D4": 244.6, "ωB97M(2)": 235.6, "CCSD(T)": 233.8}, "agreement": "The 5 values agree on its sign. They span 11 kJ/mol, or 5% of ωB97M-V's.", "its_parts_kJ_per_mol": {"ωB97M-V electronic energy": 255.9, "spin–orbit shift": 0.0, "PBE0-D3(BJ) zero-point energy": -23.3, "heating to 298 K": 1.4}, "PBE0-D3(BJ)_entropy_at_298_K_J_per_mol_K": 158, "ωB97M-V_Gibbs_energy_at_1_bar_kJ_per_mol": {"298 K": 187, "500 K": 153, "700 K": 120}, "D3(BJ)_dispersion's_part_of_PBE0's_value_kJ_per_mol": 12.9}, "barrier": {"path": "One step, in the reactant's spin, in which a hydrogen moves from the ligand's β carbon to the centre, through a four-membered ring. No other mechanism was searched, and one may be faster.", "search": "It's the lowest found in 32 tries with the learned potential OrbMol-v2, refined in PBE0-D3(BJ). It was followed downhill to both sides in PBE0-D3(BJ) too. ", "check_against_measurements": "This reaction counts as unchecked, as the check had too few cases like it. A check on 9 measured activation energies (of β-hydride elimination from alkyls of B, Al and Ga, and of the decay of SiH4, Si2H6 and GeH4) missed its marks, as only 5 gave a saddle in PBE0. With ωB97M-V added for such saddles, 9 of the same cases give one, and ωB97M-V is off by a mean of 10 kJ/mol (6.3%), and most on Si2H6, whose saddle lies under its products. Its changes between like molecules are 83% off, and too few are clear for a verdict.", "notes": ["In enthalpy the saddle lies below the separate products, so parting those takes more than this barrier."], "from_the_separate_reactants_to_the_saddle_without_tunnelling": {"enthalpy_at_298_K_kJ_per_mol": {"ωB97M-V": 230.7, "PBE0-D3(BJ)": 228.0, "r²SCAN-D4": 231.3, "ωB97M(2)": 231.9, "CCSD(T)": 229.6}, "agreement": "The 5 values agree on its sign. They span 4 kJ/mol, or 2% of ωB97M-V's.", "its_parts_kJ_per_mol": {"ωB97M-V electronic energy": 247.1, "spin–orbit shift": 0.0, "PBE0-D3(BJ) zero-point energy": -15.0, "heating to 298 K": -1.3}, "PBE0-D3(BJ)_entropy_at_298_K_J_per_mol_K": -14, "ωB97M-V_Gibbs_energy_at_1_bar_kJ_per_mol": {"298 K": 235, "500 K": 238, "700 K": 242}, "D3(BJ)_dispersion's_part_of_PBE0's_value_kJ_per_mol": -2.7}, "saddle_in_PBE0-D3(BJ)": {"imaginary_wavenumber_cm⁻¹": 66, "breaking": [{"bond": "C–H", "length_Å": 2.117, "order": 0.1}, {"bond": "Zr–O", "length_Å": 3.459, "order": 0.06}], "forming": [{"bond": "Zr–H", "length_Å": 1.875, "order": 0.7}], "moving_hydrogen's_intrinsic_charge_e": -0.26, "centre's_intrinsic_charge_e": 1.17, "atoms_Å": "Zr 0.000 0.000 0.000; C -2.004 -0.821 -1.286; C -1.900 -1.677 -0.164; C -2.885 -1.785 0.953; C -0.692 -2.394 -0.296; C -0.045 -1.973 -1.478; C -0.866 -1.000 -2.095; H -2.823 -0.147 -1.480; H -2.508 -1.343 1.879; H -3.122 -2.830 1.162; H -3.813 -1.275 0.696; H -0.320 -3.128 0.401; H 0.890 -2.353 -1.859; H -0.665 -0.497 -3.027; C 0.923 2.246 -0.673; C 1.519 1.953 0.576; C 1.307 2.703 1.849; C 2.338 0.819 0.392; C 2.236 0.403 -0.953; C 1.361 1.297 -1.615; H 0.244 3.063 -0.862; H 2.259 3.049 2.258; H 0.825 2.089 2.613; H 0.678 3.578 1.679; H 2.928 0.341 1.158; H 2.760 -0.425 -1.403; H 1.090 1.266 -2.658; C 0.630 -1.007 1.948; H 0.972 -0.263 2.674; H -0.215 -1.531 2.403; H 1.437 -1.734 1.812; C -2.214 1.660 2.027; O -1.672 0.981 2.865; H -1.883 2.688 1.800; H -3.136 1.336 1.514; H -1.367 1.278 0.126"}}, "rates": {"method": "Transition-state theory for this one path, with no tunnelling or recrossing. It's capped where the step or its reverse would outrun the collisions of hard spheres 5 Å across. It's the forward rate alone, in the high-pressure limit, so a small molecule at a reactor's pressure can be far slower, and a surface far faster. The rates aren't checked against measurements, and an error of 10 kJ/mol changes one 8-fold at 300 °C. The methods share their entropies, whose error can be tenfold too, and isn't in the spread.", "200 °C": {"log10_of_the_rate_per_s": {"ωB97M-V": -13.2, "PBE0-D3(BJ)": -12.9, "r²SCAN-D4": -13.3, "ωB97M(2)": -13.4, "CCSD(T)": -13.1}, "spread_across_methods_in_powers_of_ten": 0.4, "in_ωB97M-V": {"set_by": "the saddle", "ΔH_kJ_per_mol": 230, "log10_of_the_prefactor_of_exp(−ΔH/RT)_per_s": 12.2}}, "300 °C": {"log10_of_the_rate_per_s": {"ωB97M-V": -8.7, "PBE0-D3(BJ)": -8.5, "r²SCAN-D4": -8.8, "ωB97M(2)": -8.8, "CCSD(T)": -8.6}, "spread_across_methods_in_powers_of_ten": 0.4, "in_ωB97M-V": {"set_by": "the saddle", "ΔH_kJ_per_mol": 230, "log10_of_the_prefactor_of_exp(−ΔH/RT)_per_s": 12.2}}, "400 °C": {"log10_of_the_rate_per_s": {"ωB97M-V": -5.6, "PBE0-D3(BJ)": -5.3, "r²SCAN-D4": -5.6, "ωB97M(2)": -5.7, "CCSD(T)": -5.5}, "spread_across_methods_in_powers_of_ten": 0.3, "in_ωB97M-V": {"set_by": "the saddle", "ΔH_kJ_per_mol": 230, "log10_of_the_prefactor_of_exp(−ΔH/RT)_per_s": 12.3}}}, "species": [{"species": "Zr(MeCp)2Me(OMe)", "name": "methoxo(methyl)bis(methylcyclopentadienyl)zirconium", "formula": "C14H20OZr", "spin": "singlet", "starts_relaxed": {"by the learned potential": 32, "by DFT, until clearly higher": 2}, "in_PBE0-D3(BJ)": {"bonds_to_the_centre": [{"ligand": "MeCp", "count": 1, "binds": "by 5 of its 5 possible donor atoms", "distances_Å": {"Zr–C": [2.515, 2.541, 2.551, 2.553, 2.57]}, "sum_of_those_bonds'_orders": 1.12, "ligand's_intrinsic_charge_e": -0.31}, {"ligand": "MeCp", "count": 1, "binds": "by 5 of its 5 possible donor atoms", "distances_Å": {"Zr–C": [2.51, 2.522, 2.533, 2.543, 2.562]}, "sum_of_those_bonds'_orders": 1.15, "ligand's_intrinsic_charge_e": -0.29}, {"ligand": "Me", "count": 1, "distances_Å": {"Zr–C": 2.281}, "bond_order": 0.82, "relaxed_force_constant_N_per_m": 157, "ligand's_intrinsic_charge_e": -0.38}, {"ligand": "OMe", "count": 1, "distances_Å": {"Zr–O": 1.939}, "bond_order": 0.98, "relaxed_force_constant_N_per_m": 307, "ligand's_intrinsic_charge_e": -0.36}], "angles_degrees": {"C–Zr–MeCp": [103], "C–Zr–O": [98], "MeCp–Zr–MeCp": [130], "MeCp–Zr–O": [108, 109]}, "centre's_charge_e": {"intrinsic": 1.34, "Bader": 2.21}, "dipole_moment_D": 1.72, "highest_filled_level_eV": -6.19, "orbital_gap_eV": 5.75, "zero_point_energy_kJ_per_mol": 790.4, "entropy_at_298_K_J_per_mol_K": 577, "strongest_harmonic_infrared_bands_[cm⁻¹,km/mol]": [[807, 157], [821, 82], [1215, 386], [2982, 122], [3051, 101]], "atoms_Å": "Zr 0.000 0.000 0.000; C -1.431 -0.996 -1.813; C -2.045 -1.429 -0.616; C -3.398 -1.047 -0.125; C -1.136 -2.287 0.027; C 0.014 -2.426 -0.788; C -0.175 -1.641 -1.933; H -1.876 -0.330 -2.538; H -3.427 -1.022 0.964; H -4.147 -1.767 -0.466; H -3.692 -0.063 -0.493; H -1.287 -2.750 0.991; H 0.884 -3.021 -0.556; H 0.518 -1.530 -2.752; C 0.318 2.400 -0.744; C 1.297 2.195 0.251; C 1.376 2.875 1.575; C 2.206 1.238 -0.252; C 1.796 0.862 -1.546; C 0.619 1.578 -1.851; H -0.534 3.058 -0.658; H 2.086 3.707 1.542; H 1.710 2.190 2.356; H 0.408 3.277 1.873; H 3.069 0.859 0.273; H 2.295 0.152 -2.186; H 0.056 1.518 -2.769; C 1.390 -0.980 1.521; H 1.765 -0.230 2.225; H 0.830 -1.722 2.096; H 2.258 -1.485 1.087; C -2.056 1.685 1.907; O -1.277 0.758 1.247; H -1.771 1.747 2.964; H -3.118 1.415 1.863; H -1.949 2.688 1.473"}}, {"species": "Zr(MeCp)2HMe", "name": "hydrido(methyl)bis(methylcyclopentadienyl)zirconium", "formula": "C13H18Zr", "spin": "singlet", "starts_relaxed": {"by the learned potential": 32, "by DFT, until clearly higher": 2}, "in_PBE0-D3(BJ)": {"bonds_to_the_centre": [{"ligand": "MeCp", "count": 1, "binds": "by 5 of its 5 possible donor atoms", "distances_Å": {"Zr–C": [2.478, 2.487, 2.513, 2.532, 2.548]}, "sum_of_those_bonds'_orders": 1.23, "ligand's_intrinsic_charge_e": -0.25}, {"ligand": "MeCp", "count": 1, "binds": "by 5 of its 5 possible donor atoms", "distances_Å": {"Zr–C": [2.47, 2.485, 2.515, 2.519, 2.545]}, "sum_of_those_bonds'_orders": 1.24, "ligand's_intrinsic_charge_e": -0.24}, {"ligand": "H", "count": 1, "distances_Å": {"Zr–H": 1.859}, "bond_order": 0.81, "relaxed_force_constant_N_per_m": 148, "ligand's_intrinsic_charge_e": -0.28}, {"ligand": "Me", "count": 1, "distances_Å": {"Zr–C": 2.271}, "bond_order": 0.79, "relaxed_force_constant_N_per_m": 158, "ligand's_intrinsic_charge_e": -0.4}], "angles_degrees": {"C–Zr–H": [105], "C–Zr–MeCp": [106], "H–Zr–MeCp": [100, 101], "MeCp–Zr–MeCp": [136]}, "centre's_charge_e": {"intrinsic": 1.17, "Bader": 2.05}, "dipole_moment_D": 1.7, "highest_filled_level_eV": -6.68, "orbital_gap_eV": 5.54, "zero_point_energy_kJ_per_mol": 697.0, "entropy_at_298_K_J_per_mol_K": 516, "strongest_harmonic_infrared_bands_[cm⁻¹,km/mol]": [[505, 92], [815, 204], [1608, 216], [3048, 56], [3095, 44]], "atoms_Å": "Zr 0.000 0.000 0.000; C 2.481 0.141 0.094; C 2.235 -0.909 -0.819; C 2.646 -2.333 -0.660; C 1.593 -0.339 -1.939; C 1.474 1.054 -1.741; C 2.021 1.352 -0.478; H 2.975 0.037 1.049; H 1.956 -3.006 -1.167; H 2.691 -2.621 0.390; H 3.640 -2.489 -1.088; H 1.241 -0.886 -2.800; H 1.031 1.757 -2.426; H 2.081 2.330 -0.028; C -1.357 1.495 1.506; C -1.972 0.223 1.593; C -3.352 -0.115 1.143; C -1.044 -0.652 2.193; C 0.142 0.066 2.465; C -0.062 1.403 2.050; H -1.811 2.380 1.088; H -3.593 0.382 0.203; H -3.470 -1.190 1.001; H -4.088 0.203 1.887; H -1.209 -1.700 2.385; H 1.028 -0.327 2.938; H 0.651 2.208 2.133; H -1.079 1.045 -1.096; C -0.651 -2.134 -0.426; H -0.174 -2.890 0.207; H -0.443 -2.405 -1.467; H -1.731 -2.224 -0.269"}}, {"species": "HCHO", "name": "formaldehyde", "formula": "CH2O", "smiles": "C=O", "spin": "singlet"}], "run_times": ["search over shapes, conformers and spins, with the learned potential OrbMol-v2, 3 runs (4 to 36 atoms): 12 to 316 s each on 4 vCPUs (AMD EPYC, Intel Xeon).", "PBE0-D3(BJ) relaxations and vibrations, in the DFT code, 2 runs (32 to 36 atoms): 535 to 672 s each on 16 vCPUs (AMD EPYC).", "single points in four functionals, with PBE0's charges and bond orders, in the DFT code, 3 runs (32 to 36 atoms): 248 to 350 s each on 16 vCPUs (AMD EPYC).", "PBE0-D3(BJ) relaxations and vibrations, in the DFT code (4 atoms): 8 s on 4 vCPUs (AMD EPYC).", "single points in four functionals, with PBE0's charges and bond orders, in the DFT code (4 atoms): 11 s on 4 vCPUs (AMD EPYC).", "PBE0 single points without and with spin–orbit coupling, in the DFT code, 3 runs (32 to 36 atoms): 37 to 48 s each on 16 vCPUs (AMD EPYC).", "CCSD(T) in a triple-zeta basis, and MP2 in a quadruple-zeta one, in the DFT code, 3 runs (32 to 36 atoms): 98 to 156 s each on one H100.", "PBE0 single points without and with spin–orbit coupling, in the DFT code (4 atoms): 3 s on 4 vCPUs (AMD EPYC).", "CCSD(T) in a triple-zeta basis, and MP2 in a quadruple-zeta one, in the DFT code (4 atoms): 4 s on 4 vCPUs (AMD EPYC).", "search for the saddle point, with the learned potential OrbMol-v2 (36 atoms): 1,522 s on 4 vCPUs (AMD EPYC).", "PBE0-D3(BJ) saddle search and vibrations, in the DFT code (36 atoms): 1,051 s on 16 vCPUs (AMD EPYC)."]}